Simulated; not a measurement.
{"what": "The least recoil energy that knocks Mo off a surface, as in sputtering and in the ion step of plasma atomic layer etching", "surface": "a monolayer of MoS₂, then modified (S replaced by 2 O: 8 in the cell, or 5.7 per nm²)", "kick": "It's given to the Mo atom, along the outward normal.", "series": "Other records change the material, its ending, the modifier, its coverage, the kicked atoms or the angle.", "method": "Born–Oppenheimer molecular dynamics in plane-wave PAW DFT, with r²SCAN in VASP, a cutoff of 400 eV and no dipole correction. It has Γ alone, Gaussian smearing of 0.08 eV, whose free energy it follows, and the PAW files Mo, O and S.", "search": "The kicked atoms are given one common velocity, and the rest start still, at 0 K. Velocity Verlet moves them on VASP's forces, with no thermostat and a time step that keeps each move under about 0.1 Å. As bonds stretch, the electrons are solved again from spin-polarised starts, and a lower state is taken. A trial near the threshold then goes back to about where that state became the lower. The energy that it still gains is added to the outward motion of the kicked atoms and their ligands. A trial ends once the leading atom has turned back, or has come clear, with whatever it carries, by 2.5 Å more than the covalent radii's sum and at least 4 Å, or by 0.8 Å less once it's over the whole slab and pulled by under 0.2 eV/Å. One that does neither in 1.6 ps or 700 steps, or that nears the slab's next image, counts as not leaving. One that is clear counts as leaving if it has energy to spare. That is its kinetic energy along the normal, less the binding that remains and the numerical drift of the total energy, of which a hot molecule, or one with atoms that weren't kicked, is charged only its rise's share. The binding comes from the slab and the fragment calculated apart, each neutral and as it stands. Kicks are tried until one that takes it off and one that doesn't lie within 6%. That assumes that a stronger kick never does less, which can fail where the atom runs into others or can take them with it. Where that seemed likely, a weaker kick was tried too.", "limits": "This is one site and one direction, and counts only the first flight. What leaves is taken to be neutral, and the electrons stay in their lowest state that was found. Their total spin is free to change, which a real flight may be too quick for, and would then cost more. There are no vibrations, which would spread the threshold, and no spin–orbit coupling, which would lower it for a heavy open-shell atom. It isn't the ion energy at which sputtering begins, since an ion passes on only part of its energy, and that has to be turned outwards.", "check_against_measurements": "Three thresholds in r²SCAN were checked against electron-beam damage. A threshold's largest part is the energy to free an atom, which was checked by 24 elements' cohesive energies, without zero-point or spin–orbit terms. In r²SCAN those are a mean of 0.36 eV (6%) off, and the differences between elements 0.51 eV (25%), of which 94% have the right sign. The three thresholds meet the marks that were set beforehand, and those differences miss theirs, of 20%. Neither check has a surface of this sort, so it's unchecked.", "slab": "Mo₁₆O₁₆S₂₄, over 140 Å². The sheet has the bulk crystal's lattice, and hangs free. The modified layer is the lowest, in r²SCAN+rVV10 in our DFT code, of those that learned potentials proposed after 33,005 trial structures. A plasma leaves a layer that is less ordered, and often thicker. Its lattice is r²SCAN+rVV10's, from our DFT code. Its free atoms were relaxed in r²SCAN in VASP, to a largest force of 0.03 eV/Å.", "threshold_in_r²SCAN": {"eV": 16.0, "between_eV": [15.71, 16.57], "found": "where the spare energy vanishes, by interpolation", "the_Mo_leaves_just_above_it_as": "Mo", "ratio_to_the_frozen_removal_energy": 1.21}, "the_kicked_atoms": {"about": "In r²SCAN, before the kick. Bonds are judged by distance, up to 1.25 times the covalent radii's sum, but none is counted between a compound's cations, and only one for an H on a non-metal. Bader's charges scatter by about 0.1 e between like atoms.", "kicked_mass_Da": 96.0, "depth_of_the_Mo_under_the_highest_atom_Å": 3.67, "bonds_to_the_rest_Å": {"Mo–S": [2.4, 2.4, 2.4], "Mo–O": [2.11, 2.12, 2.12]}, "in_the_way": "Going straight, a kicked Mo would pass 1.76 Å from O 27. They're 2.12 Å apart at rest, and their covalent radii sum to 2.20. So it probably has to squeeze past, and the threshold may not be a measure of its bonds alone.", "Bader_charges_e": {"the_kicked_Mo": 1.47, "mean_of_the_atoms_that_hold_it": {"O": -0.91, "S": -0.53}}, "the_slab's_gap_on_these_k_points_eV": 1.0}, "frozen_removal_energy": {"about": "The energy to take the kicked atoms far away with every atom frozen, theirs and the slab's, as single points on the r²SCAN structure. The slab and the free atoms are each neutral, and each the lowest that a few starting spins led to. The other methods start from r²SCAN's electronic states, and only rVV10 has long-range dispersion. Nothing relaxes, so it's more than a desorption energy.", "eV": {"r²SCAN": 13.15, "r²SCAN+rVV10": 13.5, "PBEsol": 14.55, "RPBE": 12.28, "HSE06": 13.28}, "the_methods": "agree that it costs energy", "spread_eV": 2.27, "spread_%_of_r²SCAN's": 17.3, "moments_in_r²SCAN_μB": {"free Mo": 6, "the slab that is left": 0.04}}, "trials_in_r²SCAN": [{"kick_eV": 15.71, "outcome": "Mo comes clear, but would fall back", "after_fs": 354, "steps_calculated": 131, "highest_rise_Å": 8.23, "kinetic_energy_along_the_normal_eV": 0.33, "binding_that_remains_eV": 0.5, "spare_eV": -0.29, "gained_by_changes_of_spin_state_eV": 0.22, "drift_of_the_total_energy_%_of_the_kick": 0.7}, {"kick_eV": 16.57, "outcome": "Mo leaves", "after_fs": 277, "steps_calculated": 108, "highest_rise_Å": 8.27, "kinetic_energy_along_the_normal_eV": 1.38, "binding_that_remains_eV": 0.55, "spare_eV": 0.74, "gained_by_changes_of_spin_state_eV": 0.22, "drift_of_the_total_energy_%_of_the_kick": 0.5}, {"kick_eV": 18.71, "outcome": "Mo leaves", "after_fs": 219, "steps_calculated": 95, "highest_rise_Å": 8.36, "kinetic_energy_along_the_normal_eV": 3.84, "binding_that_remains_eV": 0.56, "spare_eV": 3.21, "gained_by_changes_of_spin_state_eV": 0.23, "drift_of_the_total_energy_%_of_the_kick": 0.4}], "least_energy_of_a_particle_that_could_give_the_kick": {"about": "By the kinematics of one elastic head-on collision, from the r²SCAN threshold. They hold only for one direct hit from behind the atom, as by an electron that has crossed a thin foil, and aren't thresholds for a plasma's ions.", "an_ion_eV": {"He": 104.0, "Ne": 27.8, "Ar": 19.2, "Kr": 16.0, "Xe": 16.3}, "an_electron_keV": 476.0}, "tests_of_the_method": {"The frozen removal energy in r²SCAN on a shifted 2×2 mesh": {"eV": 13.08, "difference_eV": -0.07, "difference_%": -0.6}}, "structure": {"about": "In Å, with atoms counted from 0.", "cell": [[12.693, 0.0, 0.0], [-6.346, 10.992, 0.0], [0.0, 0.0, 19.1]], "symbols": ["S", "S", "S", "S", "S", "S", "S", "S", "S", "S", "S", "S", "S", "S", "S", "S", "Mo", "Mo", "Mo", "Mo", "Mo", "Mo", "Mo", "Mo", "S", "S", "S", "O", "O", "O", "O", "Mo", "Mo", "Mo", "Mo", "Mo", "Mo", "Mo", "Mo", "S", "S", "O", "S", "O", "O", "O", "S", "O", "S", "O", "O", "O", "O", "O", "O", "O"], "positions": [[1.559, 0.967, 1.941], [0.019, 3.637, 1.986], [-1.565, 6.365, 1.919], [-3.201, 9.148, 1.993], [4.755, 0.929, 1.816], [3.13, 3.718, 2.057], [1.683, 6.475, 2.303], [0.012, 9.076, 2.02], [7.958, 0.904, 1.862], [6.311, 3.68, 1.974], [4.72, 6.454, 1.998], [3.2, 9.103, 1.994], [11.192, 0.993, 2.238], [9.535, 3.615, 1.883], [7.922, 6.42, 1.99], [6.308, 9.202, 2.069], [0.17, 1.902, 3.729], [-1.63, 4.543, 3.478], [-3.137, 7.272, 3.523], [-4.744, 10.145, 3.556], [3.228, 1.784, 3.466], [1.469, 4.545, 3.66], [-0.132, 7.244, 3.643], [-1.577, 10.139, 3.479], [1.629, 6.449, 6.439], [-3.128, 9.189, 5.085], [3.178, 3.585, 5.12], [-0.079, 3.708, 4.652], [-0.286, 1.467, 5.713], [1.792, 0.926, 4.616], [0.857, 6.026, 5.071], [3.334, 7.407, 3.777], [1.606, 10.104, 3.494], [-0.019, 12.76, 3.428], [-1.573, 15.613, 3.576], [6.344, 7.304, 3.562], [4.651, 10.074, 3.631], [3.037, 12.841, 3.548], [1.639, 15.519, 3.497], [4.746, 12.08, 6.355], [6.328, 9.184, 5.139], [1.483, 11.924, 4.566], [7.981, 6.342, 5.098], [3.161, 14.638, 4.59], [3.142, 9.256, 4.659], [2.823, 7.087, 5.778], [-0.005, 9.237, 5.089], [4.894, 10.916, 7.152], [0.047, 14.557, 5.073], [0.805, 7.392, 7.106], [1.967, 5.245, 7.109], [4.784, 0.913, 4.545], [4.907, 6.399, 4.675], [4.022, 13.191, 6.853], [4.0, 11.625, 4.987], [-1.691, 6.318, 4.63]], "held_atoms": [], "kicked_atoms": [17], "direction_of_the_kick": [0, 0, 1], "moves_of_over_0.2_Å_by_the_end_of_the_trial_at_16.57_eV": {"S 0": [-0.03, 0.11, 0.36], "S 1": [-0.05, 0.07, 0.48], "S 2": [0.06, 0.3, 0.01], "S 3": [-0.03, 0.17, 0.21], "S 4": [0.05, 0.05, 0.21], "S 5": [0.07, -0.06, 0.18], "S 6": [0.0, 0.0, 0.2], "S 7": [0.13, 0.24, 0.15], "S 8": [0.1, 0.07, 0.34], "S 10": [-0.07, 0.07, 0.38], "S 11": [0.07, 0.02, 0.43], "S 12": [-0.04, 0.14, 0.78], "S 13": [0.12, 0.04, 0.48], "S 14": [-0.08, 0.08, 0.18], "S 15": [-0.04, 0.11, 0.44], "Mo 16": [0.17, 0.16, 0.53], "Mo 17": [-0.33, -1.53, 8.27], "Mo 19": [0.02, 0.1, 0.32], "Mo 20": [0.08, 0.03, 0.28], "Mo 21": [0.16, -0.03, 0.23], "Mo 23": [0.09, 0.06, 0.17], "S 24": [-0.29, -0.13, 0.11], "S 26": [0.17, -0.01, 0.26], "O 27": [0.49, -0.09, 0.62], "O 28": [-0.02, -0.15, 0.38], "O 29": [0.12, 0.09, 0.34], "O 30": [-0.18, -0.06, 0.07], "Mo 31": [-0.07, -0.04, 0.38], "Mo 32": [0.04, 0.06, 0.34], "Mo 33": [0.0, 0.05, 0.23], "Mo 35": [-0.03, 0.04, 0.32], "Mo 36": [0.03, 0.0, 0.53], "Mo 37": [-0.13, 0.18, 0.62], "Mo 38": [0.02, 0.06, 0.2], "S 39": [-0.04, 0.17, 0.49], "S 40": [0.12, -0.02, 0.42], "O 41": [-0.1, 0.03, 0.33], "O 43": [-0.2, 0.03, 0.53], "O 44": [-0.01, -0.01, 0.42], "O 45": [-0.26, -0.07, 0.23], "S 46": [0.03, -0.01, 0.2], "O 47": [-0.16, 0.27, 0.63], "S 48": [0.0, 0.11, 0.19], "O 49": [-0.3, -0.18, 0.17], "O 50": [-0.25, -0.13, 0.1], "O 51": [0.09, 0.02, 0.26], "O 52": [-0.03, -0.02, 0.35], "O 53": [0.18, 0.33, 0.41], "O 54": [-0.27, 0.11, 0.68], "O 55": [0.01, 0.35, 0.29]}}, "run_times": ["r²SCAN relaxation in VASP (56 atoms): 1,027 s on 16 vCPUs (AMD EPYC).", "single point in VASP (r²SCAN), 7 runs (55 to 56 atoms): 101 to 762 s each on 16 vCPUs (AMD EPYC, Intel Xeon).", "single points of a free atom or molecule in VASP, in several spin states (r²SCAN) (1 atoms): 260 s on 16 vCPUs (AMD EPYC).", "a leg of a r²SCAN trajectory in VASP, 16 runs (56 atoms): 1,103 to 5,281 s each on 16 vCPUs (AMD EPYC, Intel Xeon).", "single points in VASP (r²SCAN, r²SCAN+rVV10, PBEsol, RPBE), 2 runs (55 to 56 atoms): 144 to 549 s each on 16 vCPUs (AMD EPYC).", "single points of a free atom or molecule in VASP, in several spin states (r²SCAN, r²SCAN+rVV10, PBEsol, RPBE) (1 atoms): 277 s on 16 vCPUs (AMD EPYC).", "r²SCAN single point in VASP, with Bader's charges by critic2 (56 atoms): 128 s on 16 vCPUs (AMD EPYC).", "single points in VASP (r²SCAN, HSE06), 2 runs (55 to 56 atoms): 515 to 1,271 s each on 16 vCPUs (AMD EPYC, Intel Xeon).", "single points of a free atom or molecule in VASP, in several spin states (r²SCAN, HSE06) (1 atoms): 234 s on 16 vCPUs (AMD EPYC)."]}